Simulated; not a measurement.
{"formula": "PbTeF6", "space_group": "P2_1/c", "property": "refractive index and optical absorption", "method": {"name": "r²SCAN with spin–orbit coupling, by independent particles, with the shift that would give HSE06's gap without the coupling, and without excitons, local fields or phonons", "program": "dft", "known_error": "In our tests it missed 15 measured gaps of compounds of Tl, Pb or Bi by 0.4 eV on average, mostly too low, and eight refractive indices were 4% too high."}, "notes": ["Each transition is smeared by 0.1 eV, which limits how well an onset is placed.", "In our tests on five halides of Tl or Pb, HSE06's gap with the coupling was 0.4 to 1.0 eV narrower than the measured one.", "The remaining notes are on the crystal's structure and ground state.", "Without spin–orbit coupling, the gap in r²SCAN of a halide of Tl or Pb is typically about 10% too narrow.", "With spin–orbit coupling a gap in r²SCAN is usually too narrow, so it needn't be nearer the real one than the gap without."], "caution": "The crystal's structure or ground state is in some doubt; see the notes after the results.", "structure": {"cell": {"a": 4.616, "b": 12.815, "c": 8.469, "beta": 101.8}, "sites": [["Pb", "4e", 0.145, 0.0047, 0.3034], ["Te", "4e", 0.4387, 0.7247, 0.5327], ["F", "4e", 0.1803, 0.6034, 0.4621], ["F", "4e", 0.2002, 0.1821, 0.4401], ["F", "4e", 0.244, 0.6888, 0.8367], ["F", "4e", 0.2795, 0.5323, 0.0833], ["F", "4e", 0.3045, 0.1201, 0.8397], ["F", "4e", 0.3822, 0.1726, 0.1333]], "relaxed_in": "r²SCAN", "starting_structure": "a calculated one from the Materials Project"}, "values": {"refractive_index_at_long_wavelengths": 1.74, "electronic_permittivity": 3.01, "refractive_index_at_589_nm": 1.76, "refractive_index_at_589_nm_by_polarisation": {"at 32° from c": 1.72, "along b": 1.78, "at 43° from a": 1.8}, "birefringence_at_long_wavelengths": 0.07, "birefringence_at_589_nm": 0.077, "abbe_number": 35, "onset_of_direct_absorption_at_1_per_μm_eV": 5.58, "onset_above_band_gap_eV": 0.04, "onset_of_direct_absorption_at_10_per_μm_eV": 5.89, "direct_absorption_at_589_nm_per_μm": 0, "efficiency_of_an_ideal_solar_cell_0.5_μm_thick_by_direct_absorption_percent": 0.0}, "ground_state": {"method": "r²SCAN", "program": "dft", "energy_above_hull_meV_per_atom": 0, "magnetic_order": "none"}, "notes_on_the_results": {"notes": ["Every transition is moved up by 0.83 eV, which without the coupling would make the least direct gap 6.08 eV, as in HSE06. The coupling narrows r²SCAN's least direct gap by 0.52 eV, to 4.73 eV, which the shift makes 5.56 eV. It narrows r²SCAN's band gap by 0.51 eV, and the same change turns the 6.05 eV in HSE06 into 5.54 eV.", "Some polarisation reaches 1 per μm at 5.56 eV, and at 5.66 eV all of them do, a spread of 0.10 eV. The first polarisation lies at 32° from a and the last at 22° from c, 88° apart.", "Up to 13 eV, the mean ε₂, smoothed by 0.1 eV, has peaks of 3.5 at 6.8 eV, 3.9 at 8.0 eV and 3.1 at 9.5 eV.", "Without the coupling, by the same functional and shift, absorption would reach 1 per μm at 6.15 eV, which is 0.10 eV above its band gap of 6.05 eV; the spread between polarisations would be 0.16 eV; the index at 589 nm would be 1.75; the Abbe number would be 38.8; a film's efficiency would be 0.0%.", "The remaining notes are on the crystal's structure and ground state.", "The ground state's band edges weren't searched for again with spin–orbit coupling, so its gap with that may be too wide."]}, "run_times": {"this_property": ["r²SCAN single point (32 atoms, 20 k-points): 17 s on 4 vCPUs (AMD EPYC).", "r²SCAN single point (32 atoms, 84 k-points): 18 s on 16 vCPUs (AMD EPYC).", "HSE06 single point with band energies (32 atoms, 12 k-points, bands at 9 k-points): 39 s on 16 vCPUs (AMD EPYC).", "r²SCAN+SOC single point with band energies (32 atoms, 20 k-points, with a search for the band edges over many further k-points): 40 s on 16 vCPUs (AMD EPYC).", "r²SCAN+SOC single point with independent-particle optics (32 atoms, 48 k-points, 384-point k-mesh for the optics, 492 bands): 14 min on 16 vCPUs (AMD EPYC).", "r²SCAN single point with independent-particle optics, 2 runs (32 atoms, 48 k-points, 246 bands): 47 s (24-point k-mesh for the optics, k·p interpolation between the k-points) and 96 s (384-point k-mesh for the optics) on 16 vCPUs (AMD EPYC).", "Together these used 4.8 vCPU-hours."]}}